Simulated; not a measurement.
{"formula": "Dy2S3", "space_group": "Pnma", "property": "lattice thermal conductivity", "of": {"temperature_K": 600}, "method": {"name": "the phonons' Boltzmann equation with three-phonon, four-phonon and isotope scattering, and wave-like tunnelling between branches, on forces from r²SCAN", "program": "Our DFT code, phono3py 4.13 and FourPhonon 1.3, with our own scripts for the force constants", "known_error": "In our test of r²SCAN near 300 K on 44 crystals that are bonded in three dimensions, it lay typically 13% above single crystals' measured values and 50% above polycrystals', and one in ten was off by a factor of 2."}, "notes": ["The conductivity is a mean over directions, for the perfect lattice as it is at 0 K, whether or not that survives to this temperature.", "The force constants were fitted to the forces in 70 randomly displaced supercells, with Born charges found by perturbation theory in our DFT code with r²SCAN.", "The strongest bonds set the cubic forces' share, which says little of a loosely held atom.", "The carriers' medians are weighted by the heat that each mode carries, and that of the free path needn't be the product of the other two. These medians follow whichever modes still carry the heat, so more scattering can raise them.", "Branches are counted from the lowest at each wavevector.", "The phonons' mesh has 325 wavevectors, and a listed mode's share of the heat is that of all its equivalent wavevectors together. The modes nearest Γ also stand for the longer waves that the mesh misses, so their shares, and those of the lowest frequencies, depend on the mesh.", "Tunnelling between branches is in the conductivity, and is left out of the shares of the heat and of the medians.", "The 4f levels of Dy, which scatter phonons and hold heat in a real crystal, are left out.", "An element's sites are numbered in the order in which the structure lists them.", "Wavevectors q are in the reciprocal axes of the conventional cell.", "Our tests of these vibrations against measurement had no crystal with a partly filled 4f shell in the core.", "The remaining notes are on the crystal's structure and ground state.", "A real form can lie above another if it is made at high pressure or temperature. DFT can also misrank two forms, as r²SCAN puts rutile above anatase, and hcp Co above bcc.", "Dy is calculated as trivalent, with its 4f electrons held in the core, so their moment and levels are left out. Its PAW file is pslibrary's, regenerated with an added f projector that was set by agreement with VASP."], "caution": "The crystal's structure or ground state is in some doubt; see the notes after the results.", "values": {"conductivity_W_per_m_K": 1.8, "conductivity_by_axis_W_per_m_K": {"a": 1.5, "b": 2.2, "c": 1.5}, "isotopically_pure_conductivity_W_per_m_K": 1.8, "conductivity_in_100_nm_grains_W_per_m_K": 1.5, "conductivity_by_axis_within_one_100_nm_grain_W_per_m_K": {"a": 1.3, "b": 1.8, "c": 1.2}, "frequency_below_which_heat_is_carried_in_100_nm_grains_cm-1": {"50%": 61, "90%": 129}, "percent_of_heat_by_the_lowest_three_branches_in_100_nm_grains": 46, "lattice_thermal_diffusivity_mm2_per_s": 0.93, "isochoric_heat_capacity_MJ_per_m3_K": 1.89, "heat_carriers": {"median_free_path_nm": 11, "median_speed_km_per_s": 2.3, "median_lifetime_ps": 5.0, "percent_of_heat_capacity_that_carries_half_the_heat": 1.2}, "frequency_below_which_heat_is_carried_cm-1": {"50%": 51, "90%": 120}, "percent_of_heat_by_frequency_cm-1": {"0 to 40": 37, "40 to 60": 19, "60 to 80": 17, "80 to 100": 10, "100 to 120": 7, "120 to 140": 4, "140 to 160": 2, "over 160": 4}, "percent_of_heat_by_branch": {"1": 18, "2": 16, "3": 20, "4": 3, "5": 5, "6": 6, "7 to 60": 33}, "modes_that_carry_the_most_heat": [{"branch": 3, "at": "q = (0, 1/13, 0)", "equivalent_wavevectors": 2, "frequency_cm-1": 33, "speed_km_per_s": 5.0, "lifetime_ps": 23, "percent_of_heat": 4.4}, {"branch": 3, "at": "q = (0, 0, 1/5)", "equivalent_wavevectors": 2, "frequency_cm-1": 26, "speed_km_per_s": 4.0, "lifetime_ps": 27, "percent_of_heat": 3.3}, {"branch": 3, "at": "q = (1/5, 1/13, 0)", "equivalent_wavevectors": 4, "frequency_cm-1": 43, "speed_km_per_s": 4.6, "lifetime_ps": 9.0, "percent_of_heat": 2.4}, {"branch": 3, "at": "q = (1/5, 0, 0)", "equivalent_wavevectors": 2, "frequency_cm-1": 31, "speed_km_per_s": 4.8, "lifetime_ps": 13, "percent_of_heat": 2.2}, {"branch": 3, "at": "q = (0, 1/13, 1/5)", "equivalent_wavevectors": 4, "frequency_cm-1": 44, "speed_km_per_s": 4.6, "lifetime_ps": 7.8, "percent_of_heat": 2.1}, {"branch": 1, "at": "q = (0, 1/13, 1/5)", "equivalent_wavevectors": 4, "frequency_cm-1": 23, "speed_km_per_s": 2.4, "lifetime_ps": 26, "percent_of_heat": 1.9}, {"branch": 1, "at": "q = (1/5, 1/13, 1/5)", "equivalent_wavevectors": 8, "frequency_cm-1": 26, "speed_km_per_s": 2.4, "lifetime_ps": 14, "percent_of_heat": 1.7}, {"branch": 2, "at": "q = (1/5, 1/13, 1/5)", "equivalent_wavevectors": 8, "frequency_cm-1": 32, "speed_km_per_s": 2.7, "lifetime_ps": 9.9, "percent_of_heat": 1.6}], "heat_capacity_weighted_anharmonic_linewidth_percent_of_frequency": 4.0, "cubic_forces_at_classical_thermal_displacements_percent_of_harmonic": 22, "four_phonon_percent_of_heat_carrying_phonons_scattering": 10, "tunnelling_percent_of_conductivity": 15}, "structure": {"cell": {"a": 10.617, "b": 3.862, "c": 10.468}, "sites": [["Dy", "4c", 0.0102, 0.25, 0.1866], ["Dy", "4c", 0.1918, 0.25, 0.5039], ["S", "4c", 0.1191, 0.25, 0.9444], ["S", "4c", 0.2727, 0.25, 0.1955], ["S", "4c", 0.4539, 0.25, 0.873]], "relaxed_in": "r²SCAN", "starting_structure": "a measured one from the Crystallography Open Database"}, "ground_state": {"method": "r²SCAN", "program": "our DFT code", "energy_above_hull_meV_per_atom": 7, "magnetic_order_without_4f_moments": "none"}, "notes_on_the_results": {"notes": ["The conductivity would be 10% higher without four-phonon scattering, and unchanged in the relaxation-time approximation.", "Our own correction for the longest sound waves, which phono3py's mesh samples poorly, gives 11% of the conductivity.", "The grains' walls are taken to scatter every phonon. The conductivity in grains includes 0.27 W/(m K) of tunnelling, which was calculated again with the walls' scattering added to the modes' widths. The values by axis within one grain include tunnelling.", "Tunnelling isn't calculated again for the mean values without four-phonon scattering and with one isotope of each element, but is held at 0.27 W/(m K).", "By the fitted force constants, the lowest optical mode at Γ is 49 cm⁻¹, with 89% of its kinetic energy on Dy (69% on Dy2 and 20% on Dy1) and 11% on S; and the lowest mode of the waves that double the cell, at q = (1/2, 0, 0), is 38 cm⁻¹, moving the atoms mostly along c, with 82% of its kinetic energy on Dy (47% on Dy2 and 34% on Dy1) and 18% on S. Under 40 cm⁻¹ the fit can be off by tens of cm⁻¹, and can hide a weak instability. A mode can be low because its atoms are heavy, so these shares needn't show which atom is held most loosely.", "A separate calculation of its harmonic spectrum, by frozen waves, found no imaginary mode at its own wavevectors.", "The remaining notes are on the crystal's structure and ground state.", "The crystal lies 7 meV per atom above another structure of this formula, one built by analogy with a form of Tm₂S₃, in space group Ia-3.", "At its size, the gap in r²SCAN is typically 20 to 40% too narrow, by our tests, and can be under half the real one."]}, "run_times": {"this_property": ["Drawing of randomly displaced supercells: 2 s on 4 vCPUs (AMD EPYC).", "Our DFT code, r²SCAN single point, 74 runs: from 13 s (60 atoms, 2×2×2 k-mesh) to 78 s (100 atoms, 18 k-points) on 16 vCPUs (AMD EPYC), summing to 28 min.", "Our DFT code, r²SCAN DFPT permittivity and Born charges with their ground state (20 atoms, 72 k-points, 504-point k-mesh for the field's response in a reduced basis): 4.3 min on 16 vCPUs (AMD EPYC).", "phono3py and FourPhonon, phonon Boltzmann transport with three-phonon scattering and randomly sampled four-phonon processes, after a fit of force constants to given forces (20 atoms, 325 three-phonon q-points): 4.0 min on 16 vCPUs (AMD EPYC).", "Together these used 9.8 vCPU-hours."]}}